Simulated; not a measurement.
{"formula": "Ba3Sb2O", "space_group": "Pbam", "property": "Seebeck coefficient against doping and temperature", "of": {"carriers": "electrons"}, "method": {"name": "Boltzmann equation at a constant relaxation time, on HSE06's bands with spin–orbit coupling, as our own script fitted them to its levels and r²SCAN's", "program": "The DFT code and BoltzTraP2 26.3.1", "known_error": "In our tests on 16 doped crystals with gaps under 1 eV in r²SCAN, it missed 66 measured coefficients by 20 μV/K in the median, and nine in ten by under 70. Our checks add no k-points between the lines that a note describes, so a value can occasionally be off by several times what they show, above all where many bands cross near an edge, as in a supercell."}, "notes": ["Each mass is that of one parabolic band with as many electrons and the same conductivity or Seebeck coefficient. Those are of the electrons alone, and count the undoped crystal's own among them.", "The values without an axis are for grains of all orientations side by side.", "While one sign of carrier conducts, the coefficient depends on how the relaxation time changes with energy, and not on its length. The second set of values has scattering in proportion to the density of states, which in doped crystals missed measurements by more, nearly always falling short, and sometimes had the wrong sign.", "The highest power factor is sought among the dopings of 10¹⁷ to 10²¹ per cm³ that give the coefficient the carriers' own sign, and leave the Fermi level within 0.5 eV of the gap.", "Doping only moves the Fermi level in the static crystal's bands, which is crude at 10²¹ per cm³. Phonon drag and polarons are left out, and whether the crystal can be so doped or so heated isn't calculated.", "The remaining notes are on the crystal's structure and ground state.", "Without spin–orbit coupling, a narrow gap in r²SCAN+rVV10 of a compound of Sb, Te, Hg or Tl can be too wide as well as too narrow."], "caution": "Some of these results are doubtful; see the notes after them.", "values": {"net_doping_per_cm3": [1e+18, 1e+19, 1e+20, 1e+21], "seebeck_coefficient_microvolt_per_K": {"300 K": [-556, -358, -168, -45], "600 K": [-639, -442, -247, -82], "900 K": [-378, -480, -293, -111]}, "seebeck_coefficient_with_scattering_by_density_of_states_microvolt_per_K": {"300 K": [-521, -324, -135, 1], "600 K": [-594, -397, -202, -30], "900 K": [-317, -432, -245, -64]}, "seebeck_coefficient_by_axis_microvolt_per_K": {"a": {"300 K": [-559, -363, -192, -67], "600 K": [-683, -486, -294, -110], "900 K": [-470, -524, -334, -140]}, "b": {"300 K": [-552, -354, -160, -34], "600 K": [-624, -426, -231, -68], "900 K": [-540, -469, -276, -97]}, "c": {"300 K": [-564, -366, -177, -40], "600 K": [-641, -445, -250, -76], "900 K": [-64, -463, -290, -104]}}, "conductivity_over_relaxation_time_1e18_per_ohm_m_s": {"300 K": [0.044, 0.44, 4.1, 30], "600 K": [0.036, 0.36, 3.5, 26], "900 K": [0.058, 0.3, 2.9, 23]}, "conductivity_over_relaxation_time_by_axis_1e18_per_ohm_m_s": {"a": {"300 K": [0.02, 0.19, 1.8, 26], "600 K": [0.02, 0.2, 2.0, 23], "900 K": [0.038, 0.21, 2.1, 20]}, "b": {"300 K": [0.086, 0.85, 8.0, 43], "600 K": [0.065, 0.64, 6.1, 38], "900 K": [0.083, 0.49, 4.7, 33]}, "c": {"300 K": [0.028, 0.28, 2.7, 21], "600 K": [0.024, 0.24, 2.3, 18], "900 K": [0.054, 0.2, 1.9, 15]}}, "undoped_seebeck_coefficient_microvolt_per_K": {"600 K": -204, "900 K": -140}, "undoped_seebeck_coefficient_with_scattering_by_density_of_states_microvolt_per_K": {"600 K": -94, "900 K": -85}, "undoped_seebeck_coefficient_by_axis_microvolt_per_K": {"a": {"600 K": -211, "900 K": -260}, "b": {"600 K": -657, "900 K": -450}, "c": {"600 K": 298, "900 K": 230}}, "undoped_conductivity_over_relaxation_time_1e18_per_ohm_m_s": {"600 K": 0.0015, "900 K": 0.047}, "undoped_conductivity_over_relaxation_time_by_axis_1e18_per_ohm_m_s": {"a": {"600 K": 0.00088, "900 K": 0.029}, "b": {"600 K": 0.002, "900 K": 0.056}, "c": {"600 K": 0.0018, "900 K": 0.056}}, "undoped_carriers_of_each_sign_per_cm3": {"600 K": 2.6e+16, "900 K": 9.5e+17}, "fermi_level_above_the_conduction_band_bottom_eV": {"300 K": [-0.11, -0.05, 0.02, 0.19], "600 K": [-0.27, -0.15, -0.02, 0.17], "900 K": [-0.42, -0.28, -0.09, 0.14]}, "conductivity_mass_in_electron_masses": {"300 K": [0.64, 0.64, 0.68, 0.94], "600 K": [0.77, 0.78, 0.81, 1.1], "900 K": [0.95, 0.95, 0.97, 1.3]}, "seebeck_mass_in_electron_masses": {"300 K": [1.6, 1.6, 1.6, 1.5], "600 K": [1.6, 1.6, 1.5, 1.4], "900 K": [1.5, 1.5, 1.5, 1.4]}, "highest_power_factor_over_relaxation_time_1e10_W_per_m_K2_s": {"300 K": 12, "600 K": 26, "900 K": 34}, "doping_at_that_power_factor_per_cm3": {"300 K": 1e+20, "600 K": 3e+20, "900 K": 4e+20}, "seebeck_coefficient_at_that_power_factor_microvolt_per_K": {"300 K": -160, "600 K": -164, "900 K": -177}, "gap_of_these_bands_eV": 0.9}, "structure": {"cell": {"a": 12.45, "b": 12.689, "c": 5.087}, "sites": [["Ba", "4g", 0.0289, 0.1734, 0], ["Ba", "4g", 0.1812, 0.5157, 0], ["Ba", "4h", 0.2445, 0.7391, 0.5], ["Sb", "4h", 0.0121, 0.3879, 0.5], ["Sb", "4h", 0.1121, 0.9785, 0.5], ["O", "4g", 0.2299, 0.1942, 0]], "relaxed_in": "r²SCAN+rVV10", "starting_structure": "a measured one from the Crystallography Open Database"}, "ground_state": {"method": "r²SCAN+rVV10", "program": "dft", "energy_above_hull_meV_per_atom": 0, "magnetic_order": "none"}, "notes_on_the_results": {"notes": ["The bands are r²SCAN's, corrected by a fit to HSE06's own levels at 33 k-points. Near the edges the fit misses a point that is left out of it by about 4 meV, on average.", "The bands have a gap of 0.90 eV, against a gap of 0.64 eV in r²SCAN with spin–orbit coupling. HSE06 was made self-consistent on a thin k-mesh, which can widen a narrow gap by about 0.05 eV.", "The sums count the calculated bands' states within 1.2 eV of the band edges, with BoltzTraP2's limit on the Fermi function's argument (fd._FD_XMAX) set to 60. For the second set, our script finds the mean squared velocity at each energy in bins of 0.005 meV, on up to eight randomly shifted k-meshes.", "BoltzTraP2 interpolated the bands from 399 k-points that symmetry leaves distinct, and misses further points near the edges by about 1 meV. The crystal's lattice planes lie up to 12.7 Å apart, so each k-point near a band edge was put on a line of 12 across the zone, at right angles to those planes. As a check, the sums were repeated with lines of half as many, and with a Fourier series that is smoother from one line to the next, each time with other random shifts. That changes the given tables of Seebeck coefficients and conductivities by 2% or less, with a coefficient's size taken as at least 86 μV/K and at most 500.", "The undoped crystal's own electrons and holes change the coefficient by 10 μV/K or more up to 10¹⁸ per cm³ at 900 K, and the second set's often at heavier doping and lower temperature too. Those values hang on the gap, and on giving electrons and holes the same relaxation time.", "The undoped values hang on the gap, and the coefficient above all on the assumption that electrons and holes have the same relaxation time. At 600 K they hold only for a perfect crystal, since a real one's defects can outnumber so few carriers. At 300 K so few carriers cross the gap that they aren't given."]}, "run_times": {"this_property": ["r²SCAN single point (24 atoms, 12 k-points): 23 s on 4 vCPUs (AMD EPYC).", "r²SCAN single point (24 atoms, 72 k-points): 17 s on 16 vCPUs (AMD EPYC).", "r²SCAN single point with band energies, 4 runs (24 atoms, 32 k-points): from 22 s (bands at 34 k-points) to 46 s (bands at 67 k-points) on 16 vCPUs (AMD EPYC), summing to 1.9 min.", "r²SCAN+SOC single point with band energies, 8 runs (24 atoms, 24 k-points): from 19 s (bands at 3 k-points) to 3.1 min (bands at 51 k-points) on 16 vCPUs (AMD EPYC), summing to 12 min.", "Gaussian-process model of a hybrid's correction to the bands, 3 runs: 1 to 2 s each on 4 vCPUs (AMD EPYC), summing to 5 s.", "HSE06+SOC single point with band energies, 5 runs (24 atoms, 4 k-points, bands at 6 k-points, light settings): 1.9 to 3.2 min each on 32 vCPUs (AMD EPYC), summing to 12 min.", "r²SCAN+SOC single point with band energies, 4 runs (24 atoms, 24 k-points): from 92 s (bands at 48 k-points) to 3.4 min (bands at 49 k-points) on 16 vCPUs (Intel Xeon), summing to 8.3 min.", "BoltzTraP2, band interpolation and Boltzmann transport, 3 runs (24 atoms, 15 bands): from 16 s to 18 s (both of those: 399 irreducible k-points) on 4 vCPUs (Intel Xeon), summing to 51 s.", "Together these used 13 vCPU-hours."]}}